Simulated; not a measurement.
{"material": "amorphous SiO₂/largely crystalline HfO₂ with an oxide layer of 50% La and 50% Sc", "family": "dipole layers between amorphous silica and largely crystalline hafnia", "design": {"dopant": "La", "codopant": "Sc", "share": 50}, "added_cations_1e14_per_cm2": {"La": 3.63, "Sc": 3.63}, "method": "Learned potentials made this structure. NEP89 quenched the two films, and PET-MAD relaxed them, and then, with every mass set to 25 u, melted the middle of the stack at 5000 K, held it at 3200 K for 4.5 ps, cooled it to 1400 K in 9 ps and then to 100 K, and relaxed it. r²SCAN at 500 eV (PAW, Γ point, dipole correction) then relaxed it for up to 12 steps, towards 0.12 eV/Å. Atoms tagged 0 stayed where the potentials put them, and those tagged 2 moved as one body. The undoped stacks' and crystalline oxides' values were calculated beforehand in the DFT code, with the same PAW files. A threshold shift is the vacuum step of a blank, which is the same stack with a layer of HfO₂, less this stack's.", "check_against_measurements": "This method missed its check: for six elements, differences between mean shifts were 0.32 V off, where 0.25 was allowed and predicting no change gives 0.44. That supports a large change's direction, and not its size. The other quantities are unchecked. Measured with Sc alone, in other stacks: −0.05 V for a whole film of its oxide, with fixed charge taken out (Adachi et al., ECS Transactions 11(4), 157, 2007).", "limits": "There is no silicon channel, gate metal or fixed charge, and the layer was put at the interface by hand. The potentials have no explicit long-range electrostatics. PET-MAD's energies favour large dipoles more than r²SCAN's do, so it probably exaggerates differences between layers. The slab's free faces can set its gap. The melt's height is fixed by an assumed volume for each oxide, which the added thickness mostly repeats.", "note": "This is one small glass. Its step scatters from glass to glass by 0.6 to 1.2 V, depending on the layer, so only the mean of many is a prediction. A state's shares are as the DFT code divides it among the atoms, and another division would give other shares.", "zero_of_the_shifts": "The blank only adds HfO₂ to HfO₂, which should shift nothing, yet its vacuum step lies 0.26 ± 0.05 V from that of the stack with no layer, for an unknown cause. So the zero of these shifts is unsure by about that much, and those from the blank were mostly more negative than the measured ones.", "threshold_shift_of_all_cells_V": {"mean": -0.437, "standard_error": 0.065, "cells": 128, "mean_from_the_stack_with_no_layer": -0.172}, "r2SCAN": {"vacuum_step_hafnia_less_silica_eV": -0.544, "slab_gap_eV": 4.149, "highest_filled_state_shares": {"Si": 0.0, "O": 0.95, "Hf": 0.03, "Sc": 0.01, "La": 0.01}, "lowest_empty_state_shares": {"Si": 0.06, "O": 0.49, "Hf": 0.11, "Sc": 0.25, "La": 0.09}, "threshold_shift_V": -0.929, "largest_force_left_eV_per_angstrom": 0.195, "dopants": {"La": {"effective_coordination_number": 5.46, "oxygen_bond_angstrom": 2.445, "share_of_its_oxygens_on_Si": 0.2, "share_of_its_oxygens_on_Hf": 0.84}, "Sc": {"effective_coordination_number": 4.11, "oxygen_bond_angstrom": 2.022, "share_of_its_oxygens_on_Si": 0.22, "share_of_its_oxygens_on_Hf": 0.78}}, "Si_O_Si_bridges": 45, "oxygens_on_one_Si": 6, "O_O_bonds": 0}, "structure_from_the_learned_potentials": {"cell_angstrom": [10.5, 10.5, 29.0], "elements": "Si Si O O O O O Si O O Si O O O Si O O O Si O O Si Si O O O O Si O O O O Si O Si O Si O Si O O O O O Si O Si Si Si O O Si Si O O O O O O Si O O O O O Si O Si Si O Si O O O O Hf O Hf Hf Hf O O O O O O Hf Hf Hf O O O Hf Hf Hf O O O O O Hf O O O O Hf Hf O O Hf O Hf O O O Hf Hf O O O Hf Hf O O Hf O Hf Hf O Hf O Hf O O O O O O O O O O O O O O O Sc O O Sc La Sc O O La O O La Sc O La O O", "tags": "00011101010000001100100100011011000111101101111110000000010110110001011022212212211211211212211211212222111122221212121212111122212211111111222211111111111111111111", "positions_angstrom": [[7.484, 8.54, 6.121], [7.099, 0.85, 6.11], [1.597, 6.34, 5.779], [4.687, 0.266, 14.254], [5.226, 4.399, 11.952], [8.434, 0.096, 11.605], [4.735, 9.194, 8.788], [3.333, 7.978, 11.531], [6.748, 2.186, 5.243], [10.033, 2.496, 11.449], [2.865, 2.581, 6.246], [6.34, 3.605, 7.354], [8.898, 7.745, 6.168], [1.711, 3.65, 5.809], [1.023, 4.974, 6.42], [5.766, 0.5, 7.009], [2.698, 4.431, 12.409], [7.751, 7.295, 13.634], [5.43, 6.338, 5.884], [4.28, 2.982, 5.606], [6.935, 2.72, 10.981], [6.027, 9.98, 8.26], [9.657, 0.68, 7.94], [9.996, 6.693, 12.397], [5.428, 6.012, 7.5], [2.886, 7.628, 7.736], [1.308, 4.886, 8.022], [3.759, 4.976, 11.351], [1.111, 6.6, 10.335], [9.919, 5.189, 6.228], [6.514, 0.433, 9.503], [0.084, 9.037, 11.262], [6.574, 5.019, 8.136], [10.076, 2.051, 8.734], [5.82, 3.424, 5.813], [1.725, 2.602, 10.075], [5.856, 1.492, 10.525], [2.901, 0.406, 12.341], [0.627, 7.525, 11.596], [6.456, 7.503, 5.455], [4.441, 2.045, 9.98], [10.171, 4.498, 9.802], [7.07, 8.876, 7.669], [1.996, 7.763, 12.456], [6.67, 4.374, 11.169], [6.383, 4.894, 9.69], [8.359, 6.885, 12.218], [4.372, 10.373, 12.725], [9.072, 9.468, 10.68], [3.097, 2.569, 7.845], [2.08, 8.963, 5.649], [1.762, 10.338, 6.48], [2.645, 7.499, 6.131], [8.332, 1.097, 7.129], [2.472, 10.2, 7.924], [7.482, 9.965, 5.309], [10.321, 6.966, 8.179], [2.762, 8.72, 10.202], [4.007, 6.961, 5.442], [0.473, 5.75, 9.124], [3.997, 6.557, 11.211], [2.395, 1.121, 5.725], [9.345, 10.02, 9.124], [3.533, 4.418, 9.847], [0.201, 0.15, 6.809], [9.241, 6.435, 7.058], [7.943, 5.784, 7.749], [0.11, 2.906, 10.022], [3.154, 8.936, 8.657], [8.26, 8.007, 10.97], [3.162, 2.896, 9.409], [5.884, 4.93, 5.157], [5.628, 4.212, 21.827], [5.63, 7.712, 21.82], [8.155, 0.719, 22.021], [6.226, 7.581, 19.294], [8.152, 7.717, 22.018], [4.371, 0.712, 23.404], [1.2, 0.55, 13.456], [9.621, 4.215, 23.416], [2.901, 7.709, 22.011], [9.82, 9.531, 19.969], [2.011, 9.584, 20.211], [0.38, 0.725, 21.823], [1.587, 2.456, 20.176], [1.821, 5.948, 20.245], [4.372, 4.21, 23.41], [7.147, 3.531, 15.769], [0.728, 0.661, 19.654], [5.661, 2.464, 23.784], [4.475, 8.821, 12.302], [0.377, 4.212, 21.833], [9.621, 7.715, 23.405], [0.394, 5.598, 16.989], [8.557, 3.365, 18.734], [3.222, 2.458, 23.839], [1.48, 0.736, 17.886], [0.736, 7.666, 18.462], [0.413, 9.467, 23.767], [0.308, 4.325, 15.51], [1.789, 9.463, 22.3], [0.379, 7.711, 21.822], [2.905, 0.715, 22.014], [3.222, 9.46, 23.825], [6.597, 5.401, 15.433], [8.321, 10.124, 18.601], [5.73, 4.151, 19.665], [5.603, 2.283, 15.89], [8.471, 5.97, 23.838], [9.624, 0.716, 23.407], [5.632, 0.722, 21.825], [1.785, 2.462, 22.313], [1.997, 4.508, 17.724], [5.661, 9.463, 23.772], [4.36, 8.341, 19.238], [7.037, 5.965, 22.309], [7.498, 7.244, 15.663], [8.153, 4.216, 22.03], [9.499, 7.066, 16.179], [3.223, 5.965, 23.835], [9.848, 7.563, 19.809], [7.04, 9.467, 22.308], [9.423, 1.474, 18.954], [6.738, 0.569, 17.85], [5.659, 0.148, 16.139], [1.126, 9.886, 14.988], [4.37, 7.71, 23.399], [1.785, 5.96, 22.312], [8.474, 9.466, 23.836], [2.575, 4.15, 19.535], [0.412, 5.967, 23.784], [7.037, 2.466, 22.315], [9.7, 5.036, 18.653], [7.171, 2.748, 20.161], [6.093, 7.093, 17.369], [3.556, 4.424, 15.052], [4.203, 2.857, 19.544], [4.215, 10.273, 17.276], [6.783, 9.472, 20.056], [4.234, 5.456, 19.053], [8.473, 2.465, 23.843], [5.661, 5.964, 23.776], [0.413, 2.462, 23.786], [2.902, 4.211, 22.027], [9.549, 9.91, 17.031], [8.769, 2.914, 16.77], [7.757, 5.381, 11.792], [0.456, 8.566, 16.399], [6.861, 5.887, 20.19], [7.268, 2.873, 13.867], [2.599, 7.755, 19.676], [4.609, 2.737, 13.845], [8.563, 1.808, 12.577], [6.789, 4.041, 17.941], [8.262, 7.94, 18.708], [4.057, 5.932, 16.694], [1.97, 2.151, 14.34], [5.5, 0.811, 11.959], [4.676, 0.345, 19.395], [1.796, 4.165, 14.225], [6.735, 9.054, 15.647], [0.153, 1.556, 16.301], [9.897, 1.249, 13.924], [1.823, 6.89, 16.281]]}, "structure_after_r2SCAN": {"cell_angstrom": [10.5, 10.5, 29.0], "elements": "Si Si O O O O O Si O O Si O O O Si O O O Si O O Si Si O O O O Si O O O O Si O Si O Si O Si O O O O O Si O Si Si Si O O Si Si O O O O O O Si O O O O O Si O Si Si O Si O O O O Hf O Hf Hf Hf O O O O O O Hf Hf Hf O O O Hf Hf Hf O O O O O Hf O O O O Hf Hf O O Hf O Hf O O O Hf Hf O O O Hf Hf O O Hf O Hf Hf O Hf O Hf O O O O O O O O O O O O O O O Sc O O Sc La Sc O O La O O La Sc O La O O", "tags": "00011101010000001100100100011011000111101101111110000000010110110001011022212212211211211212211211212222111122221212121212111122212211111111222211111111111111111111", "positions_angstrom": [[7.484, 8.54, 6.121], [7.099, 0.85, 6.11], [1.597, 6.34, 5.779], [4.773, 0.306, 14.147], [5.172, 4.45, 11.836], [8.432, 0.178, 11.513], [4.735, 9.194, 8.788], [3.305, 8.026, 11.485], [6.748, 2.186, 5.243], [10.271, 2.276, 11.437], [2.865, 2.581, 6.246], [6.34, 3.605, 7.354], [8.898, 7.745, 6.168], [1.711, 3.65, 5.809], [1.023, 4.974, 6.42], [5.766, 0.5, 7.009], [2.605, 4.599, 12.056], [7.705, 7.753, 13.539], [5.43, 6.338, 5.884], [4.28, 2.982, 5.606], [6.999, 2.765, 10.833], [6.027, 9.98, 8.26], [9.657, 0.68, 7.94], [9.937, 6.818, 12.411], [5.428, 6.012, 7.5], [2.886, 7.628, 7.736], [1.308, 4.886, 8.022], [3.795, 5.098, 11.136], [1.04, 6.637, 10.334], [9.919, 5.189, 6.228], [6.553, 0.446, 9.455], [0.095, 9.125, 11.25], [6.574, 5.019, 8.136], [10.076, 2.051, 8.734], [5.82, 3.424, 5.813], [1.826, 2.624, 10.048], [5.926, 1.544, 10.456], [2.978, 0.667, 12.29], [0.591, 7.594, 11.588], [6.456, 7.503, 5.455], [4.504, 2.104, 9.942], [10.237, 4.444, 9.861], [7.07, 8.876, 7.669], [1.994, 7.721, 12.418], [6.713, 4.414, 11.248], [6.487, 4.911, 9.708], [8.297, 7.086, 12.213], [4.392, 10.471, 12.638], [9.079, 9.526, 10.637], [3.097, 2.569, 7.845], [2.08, 8.963, 5.649], [1.762, 10.338, 6.48], [2.645, 7.499, 6.131], [8.332, 1.097, 7.129], [2.472, 10.2, 7.924], [7.482, 9.965, 5.309], [10.321, 6.966, 8.179], [2.694, 8.791, 10.187], [4.007, 6.961, 5.442], [0.46, 5.739, 9.134], [4.051, 6.678, 11.041], [2.395, 1.121, 5.725], [9.368, 10.018, 9.08], [3.63, 4.501, 9.638], [0.201, 0.15, 6.809], [9.241, 6.435, 7.058], [7.943, 5.784, 7.749], [0.214, 2.859, 9.999], [3.154, 8.936, 8.657], [8.27, 8.092, 10.873], [3.245, 2.951, 9.367], [5.884, 4.93, 5.157], [5.546, 4.411, 21.367], [5.549, 7.912, 21.36], [8.074, 0.918, 21.561], [6.028, 7.83, 18.881], [8.071, 7.916, 21.558], [4.29, 0.911, 22.944], [1.011, 0.916, 12.979], [9.54, 4.414, 22.956], [2.82, 7.908, 21.551], [9.552, 9.768, 19.445], [1.837, 9.762, 19.769], [0.299, 0.924, 21.363], [1.514, 2.624, 19.741], [1.795, 6.09, 19.795], [4.291, 4.409, 22.95], [7.124, 3.884, 15.298], [0.575, 0.85, 19.2], [5.58, 2.663, 23.324], [4.406, 8.907, 12.254], [0.295, 4.412, 21.373], [9.54, 7.915, 22.945], [0.328, 5.897, 16.715], [8.424, 3.493, 18.212], [3.14, 2.657, 23.379], [1.57, 0.968, 17.55], [0.515, 7.785, 18.146], [0.331, 9.666, 23.307], [0.178, 4.759, 15.121], [1.708, 9.662, 21.84], [0.298, 7.91, 21.362], [2.824, 0.914, 21.554], [3.141, 9.659, 23.365], [6.807, 5.786, 15.141], [8.17, 10.293, 17.879], [5.671, 4.363, 19.206], [5.563, 2.612, 15.422], [8.39, 6.17, 23.378], [9.543, 0.915, 22.947], [5.55, 0.922, 21.365], [1.704, 2.662, 21.853], [1.845, 4.611, 17.306], [5.579, 9.662, 23.312], [4.166, 8.526, 18.831], [6.956, 6.164, 21.849], [7.579, 7.616, 15.604], [8.071, 4.415, 21.57], [9.58, 7.389, 15.795], [3.141, 6.164, 23.375], [9.556, 7.838, 19.405], [6.958, 9.666, 21.848], [9.412, 1.712, 18.386], [6.77, 1.197, 17.609], [5.753, 0.593, 15.963], [1.112, 10.158, 14.446], [4.288, 7.909, 22.939], [1.703, 6.159, 21.852], [8.392, 9.665, 23.376], [2.508, 4.305, 19.098], [0.33, 6.166, 23.324], [6.956, 2.665, 21.855], [9.538, 5.174, 18.171], [7.123, 3.008, 19.728], [5.876, 7.444, 16.906], [3.394, 4.673, 14.65], [4.152, 3.048, 19.136], [4.277, 10.615, 16.983], [6.671, 9.648, 19.535], [4.161, 5.629, 18.578], [8.392, 2.664, 23.383], [5.579, 6.163, 23.316], [0.332, 2.661, 23.326], [2.82, 4.41, 21.567], [9.757, 10.211, 16.633], [8.69, 3.132, 16.222], [7.668, 5.596, 11.834], [0.541, 8.888, 15.927], [6.771, 6.134, 19.731], [7.217, 3.313, 13.334], [2.391, 7.924, 19.212], [4.244, 2.83, 13.58], [8.477, 1.912, 12.471], [6.667, 4.243, 17.449], [8.098, 8.073, 18.066], [3.982, 6.193, 16.285], [1.762, 2.509, 13.927], [5.57, 0.838, 11.866], [4.42, 0.588, 19.127], [1.613, 4.555, 13.845], [7.148, 9.61, 16.002], [0.25, 1.912, 15.986], [9.734, 1.438, 13.833], [1.868, 7.2, 16.079]]}, "run_times": ["melt and quench of 2 cells with the learned potential PET-MAD, 64 runs (164 atoms): 2,180 to 5,998 s each on 4 vCPUs (AMD EPYC, Intel Xeon).", "r²SCAN relaxation, 128 runs (164 atoms): 141 to 934 s each on 16 vCPUs (AMD EPYC, Intel Xeon).", "HSE06 single point, 4 runs (164 atoms): 595 to 769 s each on 16 vCPUs (AMD EPYC, Intel Xeon)."]}